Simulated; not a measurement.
{"formula": "AlN", "space_group": "P6_3mc", "property": "point defect", "of": {"defect": "As on N's site"}, "method": {"name": "DD-RSH-CAM supercell at one k-point, with the atoms relaxed from where r²SCAN left them after a search in PBEsol, and corrected for its size, with r²SCAN's changes of energy in a larger supercell of 156 atoms", "program": "VASP 6.6.1, with our DFT code for the band gap and the permittivities, and pydefect 0.10.1 for the correction", "known_error": "This sort of defect wasn't checked systematically, but donors' levels deeper than 0.1 eV were 0.4 eV from measured ones on average, and anion vacancies' 0.2 eV; those tests had no larger supercell and no relaxation in the hybrid. This method failed a later check on impurities of many sorts, though it would have passed without the cases in Ge. It missed 6 of 24 measured levels, and we allowed at most a fifth. With each missed one put at a band edge, it was off by 19% of the gap on average, and a guess of mid-gap by 28%. That leaves out 82 more, which it hadn't settled or hadn't been run for. Of the 17 in hosts other than Ge it missed 3, and was off by 14%, against that guess's 25%."}, "notes": ["Charges from +4 to −2 were calculated, in a supercell of 64 atoms whose images lie 9.6 Å apart. There, at one mean-value k-point, away from Γ, VASP relaxed 34 defect structures with PBEsol, and then, with r²SCAN, the best at each charge that the defect held. A relaxation stops, often at its first step in the second functional, once it is predicted to gain under 4 meV more in the first or 8 meV in the second, and that gain is counted. One that runs out of steps may have up to 50 meV left. The size correction (after Kumagai and Oba) uses a static permittivity of 7.7 to 9.1 by axis.", "No charge more positive than +4 was calculated, though it may reach one, so a level may be missing. An electron that might trap itself beside it wasn't sought. Only the nearest neighbours are listed, so longer bonds may be left out.", "The remaining notes are on the crystal's structure and ground state.", "The gap in r²SCAN is typically 20 to 30% too narrow, by our tests."], "caution": "Some of these results are doubtful; see the notes after them.", "structure": {"cell": {"a": 3.107, "c": 4.979}, "sites": [["Al", "2b", "1/3", "2/3", 0], ["N", "2b", "1/3", "2/3", 0.3816]], "relaxed_in": "r²SCAN", "starting_structure": "a measured one from the Crystallography Open Database"}, "values": {"host_band_gap_eV": 6.47, "stable_charges": [4, 3, 1, 0, -1], "further_charges_may_be_stable": true, "transition_levels": [{"charges": "+4/+3", "above_valence_band_eV": 0.25, "below_conduction_band_eV": 6.22}, {"charges": "+3/+1", "above_valence_band_eV": 1.09, "below_conduction_band_eV": 5.38}, {"charges": "+1/0", "above_valence_band_eV": 1.77, "below_conduction_band_eV": 4.7}, {"charges": "0/-1", "above_valence_band_eV": 6.39, "below_conduction_band_eV": 0.08}], "capture_of_a_carrier": {"charge_before": 1, "captures": "electron", "zero_phonon_line_eV": 4.7, "relaxation_energy_eV": 0.72, "mean_phonon_energy_meV": 78, "huang_rhys_factor": 9.3, "classical_barrier_to_nonradiative_capture_eV": 5.47, "emission_peak_if_radiative_eV": 3.98, "emission_width_at_300_K_eV": 0.59}}, "ground_state": {"method": "r²SCAN", "program": "our DFT code", "energy_above_hull_meV_per_atom": 0, "magnetic_order": "none"}, "notes_on_the_results": {"notes": ["VASP then relaxed the perfect cell and seven of the defect's structures in DD-RSH-CAM, on the same lattice. The perfect cell's atoms hardly moved. The valence-band top is the perfect cell's highest level, moved by r²SCAN's step from its k-point to the true top, and the gap of 6.5 eV is DD-RSH-CAM's by our DFT code. DD-RSH-CAM's share of exact exchange falls from 100% at short range to 24% at long range, which is the inverse of the crystal's electronic permittivity, and is half way between at 0.3 Å.", "With r²SCAN, VASP also relaxed the states that are stable or nearly so in a larger supercell, of 156 atoms whose images lie 12.3 Å apart, and corrected them likewise. That changed their energies by +0.27 eV at +4, −0.19 eV at +3, −0.04 eV at +2, −0.16 eV at +1, −0.07 eV at 0 and +0.01 eV at −1. DD-RSH-CAM wasn't run in that cell, and its energies at those charges are given the same changes. A still larger cell might move a level by up to as much again, either way.", "As the Fermi level rises through the gap, the defect's charge goes from +4 to +3, then +1, then 0, then −1. (+4/+3) lies 0.25 eV above the valence-band top and 6.22 eV below the conduction-band bottom. (+3/+1) lies 1.09 eV above the valence-band top and 5.38 eV below the conduction-band bottom. It takes more than one electron at once, but there the charge +2 lies 0.01 eV higher, so near that a negative U isn't shown. (+1/0) lies 1.77 eV above the valence-band top and 4.70 eV below the conduction-band bottom. (0/−1) lies 6.39 eV above the valence-band top and 0.08 eV below the conduction-band bottom.", "Counting from the valence-band top, the study from r²SCAN's energies, in HSE06's gap of 5.6 eV, has (+3/+2) at 0.37 eV; (+2/+1) at 0.77 eV; (+1/0) at 1.45 eV. That puts (+3/+2) 5.23 eV, (+2/+1) 4.83 eV and (+1/0) 4.15 eV below HSE06's conduction-band bottom.", "At a charge of 0, it has 4 Al at 2.23 to 2.26 Å, where N had 4 Al at 1.89 Å. At a charge of −1, with one unpaired electron and 55% of the atoms' spin on one Al and three N, it has 4 Al at 2.23 to 2.30 Å, where N had 4 Al at 1.89 Å. At a charge of +1, with one unpaired electron and 48% of the atoms' spin on one As, it has 4 Al at 2.26 to 2.32 Å, where N had 4 Al at 1.89 Å. At a charge of +3, with one unpaired electron and 54% of the atoms' spin on one As, it has 1 N at 1.94 Å and 1 Al at 2.27 Å, where N had 4 Al at 1.89 Å (of which 3 Al are now 2.48 to 2.55 Å away), and lies 0.5 Å off the site, and one Al atom has moved 0.9 Å away from the defect's site. At a charge of +4, it has 2 N at 1.88 to 2.02 Å and 1 Al at 2.24 Å, where N had 4 Al at 1.89 Å (of which 3 Al are now 2.53 to 3.05 Å away), and lies 1.0 Å off the site, and 2 Al atoms have moved 0.8 to 0.9 Å away from the defect's site.", "The defect's own relaxation in DD-RSH-CAM gained 0.06 eV at +4, 0.04 eV at +3, 0.02 eV at +2, 0.01 eV at +1, 0.01 eV at 0, 0.02 eV at −1 and 0.01 eV at −2.", "At a charge of +1 the defect can capture an electron from the conduction-band bottom, which frees 4.70 eV. The atoms then move, by 1.3 amu^½ Å in mass-weighted distance, and give 0.72 eV to phonons, so the emission peaks at 3.98 eV. Of that relaxation, 0.24 eV is the correction for the cell's size, mostly for the ions' polarisation beyond it. The motion and its forces are only those within the cell. By the forces that set off that motion, the phonons' mean energy is 78 meV, and so the Huang–Rhys factor is 9.3. That makes the band 0.56 eV wide at half its height in the cold, and 0.59 eV at 300 K. The two states' parabolas cross 5.5 eV up, which is the classical barrier to capture without light. Any error in DD-RSH-CAM's gap passes into these energies. Stiff modes rule the phonons' mean energy, so the Huang–Rhys factor is a lower bound. This hybrid's light wasn't checked against measurement.", "That near the valence-band top, and at so high a charge, (+4/+3) may not lie in the gap at all, given the error of the correction for the cell's size.", "In r²SCAN another spin lay about as low at a charge of +3. The hybrid wasn't run with that spin, so such a charge may be more stable than it seems here.", "The level (0/−1) lies so near the conduction-band bottom that the charge −1 may not be stable.", "The functionals r²SCAN, HSE06 and DD-RSH-CAM agree that this defect can turn positive (a donor level), but not on whether it can also turn negative (an acceptor level): in r²SCAN and HSE06 it is stable at a charge of +3, +2, +1 and 0; in DD-RSH-CAM at +4, +3, +1, 0 and −1. A level counts here however deep it is, and needn't dope the crystal. Further charges may be stable in DD-RSH-CAM. Of the levels that can be compared, (+1/0) differs most: r²SCAN, HSE06 and DD-RSH-CAM put it 26%, 22% and 27% of the way up their gaps, and differ by 5% of the gap. These results aren't independent: each hybrid starts from r²SCAN's structures and spins and tries no other charge, and r²SCAN takes HSE06's band edges.", "The remaining notes are on the crystal's structure and ground state.", "Only estimates put some other structures of this formula higher, so one may still be lower. They rest partly on a stored DFT result in our DFT code's r²SCAN, and partly on structures that a learned potential relaxed, and DFT didn't."]}, "run_times": {"this_property": ["Our DFT code, r²SCAN DFPT permittivity and Born charges with their ground state (4 atoms, 320 k-points, further k-points of its own for the field's response): 12 s on 4 vCPUs (Intel Xeon).", "Our DFT code, RPA@r²SCAN dielectric matrix at one q-point with its ground state (4 atoms, 18 k-points, 374 empty bands, 150 eV screening cutoff): 3 s on 4 vCPUs (AMD EPYC).", "Our DFT code, DD-RSH-CAM single point (4 atoms, 144 k-points): 3 s on 16 vCPUs (AMD EPYC).", "Our DFT code, r²SCAN single point (4 atoms, 320 k-points): 4 s on 4 vCPUs (AMD EPYC).", "Our DFT code, HSE06 single point (4 atoms, 144 k-points): 3 s on 16 vCPUs (AMD EPYC).", "Our DFT code, r²SCAN single point with band energies (4 atoms, 600 k-points, bands at 4 k-points): 4 s on 4 vCPUs (AMD EPYC).", "Our DFT code, r²SCAN DFPT Γ-point phonons, permittivity and Born charges with their ground state (4 atoms, 320 k-points, further k-points of its own for the field's response): 8 s on 4 vCPUs (Intel Xeon).", "pydefect, finite-size charge corrections, 50 runs: 1 to 4 s each on 4 vCPUs, summing to 1.8 min.", "Its runs, timed or not, include those on the perfect crystal, and the semilocal search for the defect's structures."]}}